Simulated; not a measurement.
{"fragment": "dmap", "formula": "C5H12NO", "abbreviations": {"dmap": "1-dimethylamino-2-propoxide, C5H12NO"}, "face": "Cu(111)", "about": "Part of a network of reactions for the thermal atomic layer deposition of Cu on itself. The slab was cut from the crystal at rev-vdW-DF2's lattice (a = 3.608 Å), and is 6.2 Å thick, with its lowest 50% of atoms held. In rev-vdW-DF2's tests of this slab with Cl, CO and an adatom, a finer k-mesh than the energies' moved an energy of adsorption by up to 0.02 eV (1.4%), a wider cell (where the site was the same) by 0.03 eV (2.2%), and more held layers by 0.04 eV (3.0%), where the percentages are of those energies' mean size.", "method": "Plane-wave PAW DFT. rev-vdW-DF2 made the structures and vibrations, from starts that learned potentials proposed, and r²SCAN+rVV10, optB88-vdW and RPBE are single points on those structures. optB88-vdW is close kin to rev-vdW-DF2, so their agreement shows little, and RPBE has no dispersion, so it binds large fragments too weakly. A star marks what is adsorbed. Each fragment is alone in its cell on a clean face, where a film that grows is crowded and rough. Energies are electronic, with no zero-point energy unless they say so. The slab is Cu64, with its lowest 32 atoms held, in a cell of 0.90 nm² by 22.5 Å, with a dipole correction. Its k-mesh is 2×2 shifted for structures and 4×4 shifted for energies, which are extrapolated from a Gaussian smearing of 0.2 eV. Each energy had a search for lower electronic states. rev-vdW-DF2's also tested for a magnet, and the other methods have spin only where it found one. Free molecules and solids were relaxed in rev-vdW-DF2 too, in cells and meshes of their own, and each method has one cutoff for them and the slab. Atoms count as bonded within 1.22 times the sum of their covalent radii plus 0.1 Å, and hollows of different stacking aren't told apart. Wavenumbers are with the slab held still, so by the reduced mass the stretch of a bond to one of its atoms is too low, by up to about half where that atom is much the lighter.", "search": "The learned potential PET-MAD relaxed 112 starts, which were made by docking it at random sites. It then tried 96 changes to the lowest. Another learned potential relaxed 144 more starts. DFT relaxed 4 of the proposed structures.", "known_errors": ["Against 9 binding energies of H, O and small molecules on Ru, Rh and Ir, derived from measurements, the mean absolute error was 0.33 eV (29% of the mean size) in rev-vdW-DF2, 0.49 (43%) in r²SCAN+rVV10, 0.33 (29%) in optB88-vdW and 0.29 (25%) in RPBE. In rev-vdW-DF2, all of them were too strong. RPBE's error is mostly that of NH₃ and two alkanes, which it binds too weakly or not at all. In rev-vdW-DF2, 7 differences between them of over 0.2 eV (0.61 on average) were 25% off, and 100% had the right sign. So rev-vdW-DF2 missed our pass mark (0.2 eV and 25%, with differences under 50% off and 85% right in sign). Trends between faces are barely tested. No measured case had a halogen, a precursor or a large ligand, or was on Mo or a compound.", "A random 75 early fragments were searched again, about three times as hard and from another seed. In rev-vdW-DF2 that found a state over 0.1 eV lower (3% of a mean formation energy) in 6 of them, by at most 0.8 eV. The larger ones among them had had about 50 to 65 starts on PET-MAD, where later ones have 112."], "first_starts_that_became_something_else_on_PET-MAD": {"CH3N(CH3)CH2C(CH3)O* + H*": 4, "CH3N(CH2)CH3* + CH3CHO*": 1}, "formation_energy_eV": {"reaction": "5 CH4(g) + H2O(g) + NH3(g) → dmap* + 6.5 H2(g)", "rev-vdW-DF2": 3.64, "r²SCAN+rVV10": 3.73, "optB88-vdW": 3.44, "RPBE": 6.39, "range": "2.95 eV, 69% of their mean size (0.29 eV without RPBE)", "signs": "agree"}, "in_rev-vdW-DF2": {"bonded": "O to 3 Cu; N to 1 Cu", "bonds_to_the_slab_Å": {"O7–Cu(s)": [2.01, 2.02, 2.08], "N11–Cu(s)": [2.29]}, "own_bonds_Å": {"C1–C5": 1.52, "C5–O7": 1.43, "C5–C8": 1.53, "C8–N11": 1.48, "N11–C12": 1.48, "N11–C16": 1.48}, "bader_charge_e": -0.54, "bader_charges_e": {"C1": 0.01, "C5": 0.51, "O7": -1.08, "C8": 0.3, "N11": -0.93, "C12": 0.29, "C16": 0.29}, "work_function_eV": {"clean": 5.02, "with_it": 3.65}, "d_band_centre_of_the_bonded_atoms_when_clean_eV": -2.44, "largest_move_of_a_slab_atom_Å": 0.2, "wavenumbers_cm-1": "53 64 75 140 164 185 188 230 234 280 294 312 342 389 444 465 518 539 817 848 899 922 989 1009 1047 1065 1080 1109 1149 1168 1221 1264 1290 1307 1346 1360 1383 1400 1417 1423 1426 1429 1436 1441 1446 2847 2863 2870 2889 2929 2934 2971 2979 2996 3009 3012 3015", "poses_and_their_eV_above_it_on_the_structures_mesh": [["O to 3 Cu; N to 1 Cu", 0.0], ["O to 3 Cu; N to 1 Cu", 0.06], ["O to 3 Cu; N to 1 Cu", 0.16]], "structure_Å": "C1 0.00 0.00 3.32; H2 0.56 0.85 2.91; H3 0.11 0.00 4.42; H4 -1.06 0.14 3.08; C5 0.50 -1.31 2.72; H6 -0.09 -2.14 3.14; O7 0.29 -1.30 1.31; C8 1.98 -1.49 3.03; H9 2.10 -1.50 4.14; H10 2.54 -0.62 2.64; N11 2.63 -2.71 2.49; C12 4.02 -2.72 2.97; H13 4.55 -3.61 2.58; H14 4.55 -1.82 2.63; H15 4.05 -2.75 4.08; C16 1.95 -3.92 2.99; H17 1.92 -3.92 4.10; H18 0.93 -3.99 2.59; H19 2.51 -4.81 2.65; Cu(s) -1.15 -0.49 0.04; Cu(s) 0.17 -2.84 0.00; Cu(s) 1.55 -0.45 -0.02; Cu(s) 2.77 -2.75 0.20"}, "run_times": ["a search for a fragment's poses with the learned potential PET-MAD (83 atoms): 927 s on 16 vCPUs (Intel Xeon).", "relaxations with a learned potential, and not DFT (83 atoms): 23 s on one shared H100.", "rev-vdW-DF2 relaxation of a slab, 5 runs (64 to 83 atoms): 33 to 376 s each on 16 vCPUs (AMD EPYC, Intel Xeon).", "rev-vdW-DF2 single point on a slab, with a search for lower electronic states, 3 runs (64 to 83 atoms): 61 to 489 s each on 16 vCPUs (AMD EPYC, Intel Xeon).", "r²SCAN+rVV10 single point on a slab, with a search for lower electronic states, 2 runs (64 to 83 atoms): 156 to 300 s each on 16 vCPUs (AMD EPYC, Intel Xeon).", "optB88-vdW single point on a slab, with a search for lower electronic states, 2 runs (64 to 83 atoms): 51 to 194 s each on 16 vCPUs (AMD EPYC, Intel Xeon).", "RPBE single point on a slab, with a search for lower electronic states, 2 runs (64 to 83 atoms): 42 to 107 s each on 16 vCPUs (AMD EPYC, Intel Xeon).", "rev-vdW-DF2 force constants of an adsorbate by finite differences in the DFT code, 4 runs (83 atoms): 381 to 2,132 s each on 16 vCPUs (AMD EPYC, Intel Xeon)."]}